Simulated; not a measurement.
{"formula": "Cu13Ge2", "space_group": "P-1", "property": "relaxed structure and formation energy", "method": {"name": "r²SCAN", "program": "dft", "known_error": "On alloys and other crystals with few anions or none in our tests, it missed measured formation enthalpies by 0.05 eV per atom and volumes by 1.5% on average. Its competing phases and elements may have used one too. Put on one zero, their energies agreed within 0.13 meV per atom in nine of ten, but about one magnetic run in fifty ended in another state."}, "notes": ["A learned potential took the relaxation's first steps, and DFT finished it. No distortion of lower symmetry was looked for, except any that an order of spins or orbitals brings, so the crystal may be unstable against one.", "The hull is built from a list of measured and predicted phases of these elements, in the same method. Most of those were relaxed by a learned potential and then loosely by DFT, which in a few left the potential's cell as it was.", "In our tests the cohesive energies of 22 transition metals missed by 0.4 eV per atom on average, and a compound carries its elements' errors in proportion.", "The states at the Fermi level are averaged over about 0.1 eV.", "A label such as Cu1 counts that element's sites, in the structure's order.", "The formation energy is relative to fcc Cu and diamond Ge.", "Our list of phases has no other structure of this formula, so none was compared."], "values": {"formation_energy_eV_per_atom": 0.023, "energy_above_hull_meV_per_atom": 23, "cohesive_energy_eV_per_atom": 3.87, "band_gap_eV": 0.0, "states_at_fermi_level_per_eV_per_atom": 0.26, "unenhanced_sommerfeld_coefficient_mJ_per_K2_per_mol_of_atoms": 0.61, "density_g_per_cm3": 8.99, "volume_Å3_per_atom": 11.96, "magnetic_order": "none", "dimensions_of_bonding": 3, "is_polar": false, "nearest_neighbours_Å": {"Cu–Cu": 2.5, "Cu–Ge": 2.51}, "neighbours": {"Cu1": "2 Ge at 2.51 Å and 10 Cu at 2.53 to 2.60 Å [cuboctahedron]", "Cu2 and Cu7": "10 Cu at 2.50 to 2.64 Å and 2 Ge at 2.51 to 2.64 Å [cuboctahedron]", "Cu3": "11 Cu at 2.50 to 2.66 Å and 1 Ge at 2.54 Å [cuboctahedron]", "Cu4": "2 Ge at 2.51 and 2.52 Å and 10 Cu at 2.55 to 2.66 Å [cuboctahedron]", "Cu5": "12 Cu at 2.50 to 2.58 Å [cuboctahedron]", "Cu6": "9 Cu at 2.54 to 2.64 Å and 3 Ge (2 at 2.58 and 1 at 2.61 Å) [cuboctahedron]", "Ge": "11 Cu at 2.51 to 2.64 Å and 1 Ge at 2.85 Å [cuboctahedron]"}, "lowest_mixture_of_other_formulas": [{"formula": "Cu", "share_of_atoms": 0.867}, {"formula": "Ge", "share_of_atoms": 0.133}], "energy_above_that_mixture_meV_per_atom": 23}, "structure": {"cell": {"a": 4.434, "b": 6.298, "c": 6.829, "alpha": 71.27, "beta": 83.5, "gamma": 89.06}, "sites": [["Cu", "1a", 0, 0, 0], ["Cu", "2i", 0.1384, 0.2662, 0.2004], ["Cu", "2i", 0.203, 0.4043, 0.8094], ["Cu", "2i", 0.2704, 0.5319, 0.3963], ["Cu", "2i", 0.3341, 0.6651, 0.998], ["Cu", "2i", 0.3906, 0.8, 0.5994], ["Cu", "2i", 0.4644, 0.9332, 0.1942], ["Ge", "2i", 0.0781, 0.1456, 0.6093]], "relaxed_in": "r²SCAN", "before_relaxation": {"source": "a calculated one from the Alexandria database", "space_group": "P-1", "cell": {"a": 4.536, "b": 6.361, "c": 6.904, "alpha": 70.9, "beta": 83.15, "gamma": 88.06}, "sites": [["Cu", "1a", 0, 0, 0], ["Cu", "2i", 0.1374, 0.2676, 0.1995], ["Cu", "2i", 0.2042, 0.4044, 0.8083], ["Cu", "2i", 0.2709, 0.5333, 0.3966], ["Cu", "2i", 0.3335, 0.6656, 0.9983], ["Cu", "2i", 0.3924, 0.8007, 0.6006], ["Cu", "2i", 0.4628, 0.9332, 0.1946], ["Ge", "2i", 0.0798, 0.1453, 0.6085]]}}, "notes_on_the_results": {"notes": ["The relaxed crystal is itself among the listed phases, one from Alexandria.", "No lower state came from starting with parallel spins."]}, "run_times": {"relaxation_and_ground_state": ["The learned potential PET-MAD, first guess at the structure, which DFT may not use (15 atoms): 22 s on 4 vCPUs (AMD EPYC).", "r²SCAN single point, 5 runs (15 atoms): from 21 s (54 k-points, spin-polarised) to 1.8 min (200 k-points, spin-polarised, light settings) on 4 vCPUs (Intel Xeon), summing to 5.3 min.", "r²SCAN relaxation (15 atoms, 210 k-points, 6 steps): 76 s on 4 vCPUs (Intel Xeon 6975P-C).", "r²SCAN relaxation (15 atoms, 528 k-points, 4 steps): 35 s on 16 vCPUs (AMD EPYC).", "r²SCAN single point with band energies (15 atoms, 250 k-points, bands at 644 k-points): 4 s on one H100 GPU.", "Together these used 37 vCPU-minutes and 4 s of an H100."]}}